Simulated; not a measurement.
{"material": "amorphous Al₃₁Ti₂₄B₂₃Si₂₂ oxide", "family": "silicate glasses and oxynitrides", "design": {"base": "Si", "second": "Al", "second_percent": 31, "third": "B", "third_percent": 23, "fourth": "Ti", "fourth_percent": 24, "nitrogen": 0}, "nominal_atomic_percent": {"Al": 11.36, "B": 8.42, "O": 63.37, "Si": 8.06, "Ti": 8.79}, "method": "One cell of this glass, which learned potentials quenched from the melt and DFT then relaxed. One cell's values scatter about the glass's. Springs kept the hot anions from pairing. So fast a quench leaves more disorder than a real glass has, and the composition may really crystallise or unmix. VASP then calculated the cells in r²SCAN+rVV10 at one k-point, without spin. A cell counts as relaxed if no force is over 0.15 eV/Å. A learned potential proposes how the ions follow a strain or a field, and directions in which it slides are pinned. That can leave one cell's modulus a fifth too high. The moduli are Voigt's averages, an upper bound. Neighbours are counted within 1.32 times the cation's usual distance to its three nearest anions, and their means are over the cations. The mean bond length averages each kind of bond's median. The formation energy is from the elements' crystals and molecules, whose runs had their own cutoff and k-meshes, with no correction. The electrons' responses are plain r²SCAN's. The spectrum is of independent electrons on a finer mesh, with the empty bands raised by HSE06's shift. Tauc's line is fitted where α is 30,000 to 200,000 per cm, and no gap is given where it ends well below the cells' lowest transitions. The index is at 633 nm, from ε∞ in a finite field, with that spectrum's dispersion.", "check_against_measurements": {"summary": "Against measurements on dense films and bulk glasses of oxides and oxynitrides, this method's mean error, and its root-mean-square error in a change, were: density 1% low and 5% (45 cases); Young's modulus 18% low and 21% (29 cases); index 1% high and 3% (34 cases); dielectric constant κ 3% low and 37% (76 cases); Tauc gap 13% low and 23% (31 cases, and 1 with no value). Over amorphous materials of all sorts, they were 1% high and 2% for 50 bond lengths, and 1% high and 13% for 53 coordination numbers. No formation energy or thermal conductivity was compared.", "properties": {"density": {"bar": "met", "least_change_taken_as_resolved": "12%"}, "Young's modulus": {"bar": "missed, with an error in a change of 21% (23% among films), against a bar of 11% and 64% for predicting no change", "least_change_taken_as_resolved": "26%"}, "refractive index": {"bar": "missed, with an error in a change of 4.1% among films, against a bar of 3.5% and 19% for predicting no change", "least_change_taken_as_resolved": "7%"}, "dielectric constant κ": {"bar": "missed, with an error in a change of 37% (45% among films), against a bar of 15% and 90% for predicting no change", "least_change_taken_as_resolved": "45%"}, "Tauc gap": {"bar": "missed, with an error in a change of 23%, against a bar of 9% and 39% for predicting no change", "least_change_taken_as_resolved": "26%"}, "mean bond length": {"bar": "missed, with an error in a change of 2.7% among films, against a bar of 2% and 22% for predicting no change", "least_change_taken_as_resolved": "4%"}, "mean coordination number": {"bar": "missed, with an error in a change of 13% (15% among films), against a bar of 10% and 69% for predicting no change", "least_change_taken_as_resolved": "17%"}}}, "atoms_in_the_cell": {"Al": 11, "B": 9, "O": 64, "Si": 8, "Ti": 9}, "density_g_per_cm3": 2.576, "youngs_modulus_gpa": 67.57, "mean_coordination": 4.0, "mean_bond_length_angstrom": 1.685, "formation_energy_ev_per_atom": -2.987, "static_dielectric_constant": 6.83, "refractive_index": 1.686, "tauc_gap_ev": 4.447, "bulk_modulus_gpa": 50.723, "shear_modulus_gpa": 26.436, "electronic_dielectric_constant": 2.768, "hse06_gap_between_levels_at_gamma_ev": 4.12, "failures": [], "structure_from_the_learned_potential": {"cubic_cell_side_angstrom": 11.009, "positions_angstrom": {"Al": [[10.158, 10.265, 2.669], [8.407, 7.721, 9.278], [7.853, 5.725, 3.524], [2.01, 0.147, 9.258], [6.691, 10.086, 8.338], [0.565, 0.381, 6.3], [0.79, 8.871, 4.649], [7.406, 6.84, 6.398], [6.431, 4.307, 8.233], [2.133, 8.747, 7.341], [4.224, 4.791, 9.556]], "B": [[8.648, 3.043, 2.641], [4.94, 8.385, 6.658], [9.858, 7.062, 5.076], [8.485, 0.18, 6.228], [5.935, 4.898, 5.574], [0.461, 3.195, 4.988], [1.496, 4.199, 3.221], [6.069, 8.555, 10.752], [8.967, 3.554, 7.991]], "O": [[10.174, 8.967, 1.523], [8.079, 10.626, 0.472], [5.312, 9.466, 7.467], [9.674, 8.432, 10.212], [2.418, 0.408, 5.607], [7.926, 10.524, 7.271], [8.209, 6.841, 2.219], [2.129, 8.013, 4.072], [5.962, 5.543, 9.468], [0.491, 3.851, 6.167], [9.978, 2.676, 8.13], [8.245, 6.416, 10.504], [5.691, 1.94, 0.231], [10.468, 0.415, 1.342], [1.651, 4.744, 1.975], [4.982, 3.425, 8.696], [4.025, 4.309, 0.185], [8.465, 4.143, 3.36], [3.282, 1.191, 9.846], [0.487, 5.362, 8.259], [10.729, 6.392, 5.9], [8.386, 7.404, 7.644], [0.616, 1.838, 4.969], [5.474, 9.612, 0.309], [7.582, 0.752, 5.26], [3.591, 8.37, 6.407], [9.644, 0.378, 9.535], [1.539, 7.703, 8.538], [3.989, 6.265, 3.337], [0.291, 3.919, 3.803], [6.155, 11.006, 2.824], [2.422, 7.309, 1.592], [0.931, 10.285, 10.327], [4.967, 3.355, 2.81], [10.265, 8.103, 4.354], [7.845, 1.914, 2.805], [2.582, 3.9, 4.0], [1.44, 1.918, 2.326], [0.649, 10.385, 3.647], [3.139, 5.612, 8.569], [3.479, 0.298, 3.029], [8.657, 10.431, 3.396], [6.302, 5.372, 4.348], [0.885, 9.487, 6.291], [9.822, 0.337, 6.126], [5.859, 7.565, 6.141], [6.692, 5.162, 6.706], [0.38, 2.188, 10.33], [9.215, 4.657, 7.207], [10.844, 6.375, 1.365], [8.513, 6.61, 4.986], [6.231, 0.308, 9.501], [4.918, 10.434, 5.015], [5.913, 7.319, 0.302], [4.719, 1.111, 7.451], [9.623, 3.002, 1.654], [0.819, 0.916, 8.07], [6.892, 8.695, 9.584], [7.783, 3.357, 8.587], [6.674, 4.771, 0.921], [4.772, 4.237, 5.68], [4.353, 8.854, 2.874], [2.809, 10.198, 8.056], [1.569, 5.897, 10.563]], "Si": [[6.726, 5.979, 10.888], [1.424, 6.118, 1.129], [1.688, 6.185, 8.973], [10.625, 1.545, 9.032], [10.751, 5.09, 6.872], [3.234, 7.656, 2.987], [4.728, 10.339, 3.427], [7.574, 0.547, 3.656]], "Ti": [[6.49, 0.135, 0.485], [4.254, 4.589, 3.927], [4.872, 1.591, 9.232], [9.435, 7.368, 1.029], [1.895, 0.832, 3.723], [3.971, 10.782, 6.559], [10.226, 10.145, 10.782], [0.066, 2.095, 1.134], [5.325, 3.5, 1.082]]}}, "structure_relaxed_by_dft": {"cubic_cell_side_angstrom": 11.015, "positions_angstrom": {"Al": [[10.174, 10.29, 2.666], [8.429, 7.733, 9.28], [7.85, 5.755, 3.524], [2.022, 0.141, 9.26], [6.7, 10.083, 8.343], [0.566, 0.379, 6.3], [0.797, 8.894, 4.648], [7.416, 6.848, 6.403], [6.432, 4.314, 8.231], [2.13, 8.75, 7.34], [4.23, 4.791, 9.573]], "B": [[8.642, 3.06, 2.648], [4.946, 8.397, 6.668], [9.872, 7.073, 5.092], [8.498, 0.152, 6.231], [5.929, 4.926, 5.567], [0.448, 3.189, 5.001], [1.487, 4.166, 3.205], [6.079, 8.562, 10.755], [8.963, 3.54, 8.004]], "O": [[10.193, 8.987, 1.529], [8.088, 10.632, 0.462], [5.306, 9.483, 7.483], [9.682, 8.444, 10.231], [2.419, 0.404, 5.606], [7.94, 10.5, 7.276], [8.191, 6.875, 2.215], [2.143, 8.041, 4.081], [5.969, 5.536, 9.479], [0.472, 3.855, 6.176], [9.966, 2.646, 8.125], [8.256, 6.426, 10.503], [5.709, 1.947, 0.212], [10.47, 0.427, 1.335], [1.637, 4.745, 1.971], [4.977, 3.432, 8.695], [4.038, 4.317, 0.2], [8.471, 4.177, 3.347], [3.299, 1.181, 9.85], [0.498, 5.363, 8.273], [10.734, 6.401, 5.924], [8.402, 7.401, 7.649], [0.613, 1.831, 4.991], [5.488, 9.629, 0.299], [7.585, 0.725, 5.268], [3.592, 8.371, 6.421], [9.658, 0.362, 9.539], [1.544, 7.715, 8.548], [3.965, 6.252, 3.344], [0.288, 3.913, 3.812], [6.153, 11.01, 2.835], [2.408, 7.32, 1.6], [0.949, 10.295, 10.339], [4.997, 3.345, 2.817], [10.285, 8.111, 4.363], [7.839, 1.931, 2.838], [2.586, 3.825, 3.959], [1.416, 1.923, 2.339], [0.649, 10.411, 3.654], [3.148, 5.625, 8.591], [3.479, 0.285, 3.031], [8.664, 10.448, 3.377], [6.305, 5.399, 4.344], [0.894, 9.498, 6.292], [9.835, 0.313, 6.117], [5.875, 7.584, 6.154], [6.685, 5.18, 6.71], [0.375, 2.197, 10.329], [9.223, 4.661, 7.243], [10.836, 6.396, 1.375], [8.524, 6.622, 4.991], [6.242, 0.312, 9.491], [4.915, 10.406, 5.023], [5.923, 7.323, 0.299], [4.728, 1.117, 7.438], [9.615, 2.99, 1.657], [0.826, 0.903, 8.077], [6.909, 8.703, 9.589], [7.769, 3.344, 8.592], [6.691, 4.772, 0.924], [4.766, 4.252, 5.673], [4.367, 8.846, 2.866], [2.813, 10.203, 8.051], [1.557, 5.908, 10.577]], "Si": [[6.74, 5.981, 10.894], [1.409, 6.125, 1.137], [1.693, 6.194, 8.989], [10.635, 1.536, 9.034], [10.756, 5.096, 6.893], [3.235, 7.658, 2.988], [4.73, 10.332, 3.43], [7.57, 0.545, 3.658]], "Ti": [[6.499, 0.146, 0.465], [4.236, 4.57, 3.919], [4.882, 1.593, 9.217], [9.43, 7.396, 1.034], [1.905, 0.847, 3.732], [3.967, 10.79, 6.56], [10.248, 10.155, 10.796], [0.059, 2.11, 1.131], [5.344, 3.498, 1.085]]}}, "run_times": ["melt and quench on the learned potential PET-MAD-S 1.6 (with VASP's single points, to correct its pressure), 6 runs (98 to 101 atoms): 3,127 to 8,414 s each on 4 vCPUs (AMD EPYC, Intel Xeon).", "r²SCAN+rVV10 relaxation in VASP, 6 runs (98 to 101 atoms): 250 to 915 s each on 16 vCPUs (AMD EPYC, Intel Xeon).", "r²SCAN response to a field in VASP, 4 runs (101 atoms): 1,284 to 1,816 s each on 16 vCPUs (AMD EPYC, Intel Xeon).", "r²SCAN+rVV10 force constants in VASP, 4 runs (101 atoms): 662 to 830 s each on 16 vCPUs (AMD EPYC, Intel Xeon).", "r²SCAN+rVV10 elastic constants in VASP, 6 runs (98 to 101 atoms): 729 to 1,459 s each on 16 vCPUs (AMD EPYC, Intel Xeon).", "HSE06 levels in VASP, 4 runs (101 atoms): 111 to 192 s each on 16 vCPUs (AMD EPYC, Intel Xeon).", "r²SCAN optical spectrum in VASP, 4 runs (101 atoms): 389 to 583 s each on 16 vCPUs (AMD EPYC, Intel Xeon).", "r²SCAN response to a field in VASP (again, by damped steps, as the Born charges had missed their sum rule), 2 runs (101 atoms): 2,358 to 2,513 s each on 16 vCPUs (AMD EPYC)."]}